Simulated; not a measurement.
{"formula": "ZnCoAl4O8", "space_group": "F-43m", "property": "Bader charges", "method": {"name": "r²SCAN+U (U = 2.3 eV on Co), with Bader's analysis of the density", "program": "our DFT code", "known_error": "In our tests on over 100 crystals, our DFT code's and VASP's mean charges of an element differed by 0.01 e in the median, and by about 0.3 e at most, in perchlorates, where our DFT code's match a calculation with all the electrons."}, "notes": ["A Bader charge is not an oxidation state: in a salt it's usually smaller, and in an alloy it also counts how the atoms share the space.", "Our own script averages the atoms' charges, and gives any maximum of the density on a bond between two like atoms of a non-metal or metalloid to those atoms.", "The remaining notes are on the crystal's structure and ground state.", "In our tests on oxides, the gap in r²SCAN with a U missed measured ones by 0.5 eV on average, and was about as often too wide as too narrow.", "r²SCAN+U can choose the wrong magnetic order, or give one to a crystal that really has none."], "structure": {"cell": {"a": 8.093}, "sites": [["Zn", "4a", 0, 0, 0], ["Co", "4c", 0.25, 0.25, 0.25], ["Al", "16e", 0.6249, 0.6249, 0.6249], ["O", "16e", 0.3896, 0.3896, 0.3896], ["O", "16e", 0.8608, 0.8608, 0.8608]], "relaxed_in": "r²SCAN+U (U = 2.3 eV on Co)", "starting_structure": "a calculated one, made by putting other elements into a structure from the Materials Project or the Crystallography Open Database and relaxing it with the learned potential PET-OMat"}, "values": {"mean_charges_e": {"Zn": 1.33, "Co": 1.37, "Al": 2.58, "O": -1.63}, "mean_basin_volumes_Å3": {"Zn": 10.2, "Co": 10.6, "Al": 3.2, "O": 12.4}}, "ground_state": {"method": "r²SCAN+U", "program": "our DFT code", "energy_above_hull_meV_per_atom": 1, "magnetic_order": "antiferromagnetic"}, "run_times": {"this_property": ["Our DFT code, r²SCAN+U single point with Bader charges (28 atoms, 216 k-points, spin-polarised): 39 s on 16 vCPUs (AMD EPYC)."]}}